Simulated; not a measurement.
{"formula": "TaPd4In", "space_group": "C2/m", "property": "Bader charges", "method": {"name": "r²SCAN, with Bader's analysis of the density", "program": "our DFT code", "known_error": "In our tests on over 100 crystals, our DFT code's and VASP's mean charges of an element differed by 0.01 e in the median, and by about 0.3 e at most, in perchlorates, where our DFT code's match a calculation with all the electrons."}, "notes": ["A Bader charge is not an oxidation state: in a salt it's usually smaller, and in an alloy it also counts how the atoms share the space.", "Our own script averages the atoms' charges, and gives any maximum of the density on a bond between two like atoms of a non-metal or metalloid to those atoms.", "Electrons between the atoms, as in an electride, count as an atom's unless the density has a maximum there.", "The values leave out spin–orbit coupling."], "values": {"mean_charges_e": {"Ta": 1.43, "Pd": -0.53, "In": 0.69}, "mean_basin_volumes_Å3": {"Ta": 13.5, "Pd": 16.9, "In": 15.2}}, "structure": {"cell": {"a": 9.372, "b": 3.007, "c": 7.445, "beta": 113.37}, "sites": [["Ta", "2a", 0, 0, 0], ["Pd", "4i", 0.3341, 0, 0.1603], ["Pd", "4i", 0.3386, 0, 0.6766], ["In", "2c", 0, 0, 0.5]], "relaxed_in": "r²SCAN", "starting_structure": "a calculated one from the Alexandria database"}, "ground_state": {"method": "r²SCAN", "program": "our DFT code", "energy_above_hull_meV_per_atom": 67, "magnetic_order": "none"}, "run_times": {"this_property": ["Our DFT code, r²SCAN single point with Bader charges (6 atoms, 972 k-points): 40 s on 4 vCPUs (AMD EPYC)."]}}